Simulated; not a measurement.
{"fragment": "SiI2N(CH3)2", "formula": "SiC2H6NI2", "face": "ZrSi₂(021)", "about": "Part of a network of reactions for the thermal atomic layer deposition of ZrSi2 on itself. The slab was cut from the crystal at rev-vdW-DF2's lattice (a = 3.698, b = 14.789, c = 3.674 Å), and is 8.9 Å thick, with its lowest 56% of atoms held and Si outermost. In rev-vdW-DF2 it had the lowest surface energy, by only 2.8%, of 36 endings of 9 low-index faces that aren't polar, each in its smallest cell, at chemical potentials midway between those of the film's equilibria with its two neighbouring solids. In rev-vdW-DF2's tests of this slab with Cl, CO and an adatom, a finer k-mesh than the energies' moved an energy of adsorption by up to 0.02 eV (1.3%), a wider cell (where the site was the same) by 0.03 eV (2.3%), and more held layers by 0.10 eV (7.1%), where the percentages are of those energies' mean size. By rev-vdW-DF2's static energies this ending would take up more Si even at the film's Si-poor limit, so a lone fragment here binds to a face that would probably be partly covered.", "method": "Plane-wave PAW DFT. rev-vdW-DF2 made the structures and vibrations, from starts that learned potentials proposed, and r²SCAN+rVV10, optB88-vdW and RPBE are single points on those structures. optB88-vdW is close kin to rev-vdW-DF2, so their agreement shows little, and RPBE has no dispersion, so it binds large fragments too weakly. A star marks what is adsorbed. Each fragment is alone in its cell on a clean face, where a film that grows is crowded and rough. Energies are electronic, with no zero-point energy unless they say so. The slab is Zr18Si36, with its lowest 30 atoms held, in a cell of 0.92 nm² by 27.5 Å, with a dipole correction. Its k-mesh is 2×2 shifted for structures and 3×3 for energies, which are extrapolated from a Gaussian smearing of 0.2 eV. Each energy had a search for lower electronic states. rev-vdW-DF2's also tested for a magnet, and the other methods have spin only where it found one. Free molecules and solids were relaxed in rev-vdW-DF2 too, in cells and meshes of their own, and each method has one cutoff for them and the slab. Atoms count as bonded within 1.22 times the sum of their covalent radii plus 0.1 Å, and hollows of different stacking aren't told apart. Wavenumbers are with the slab held still, so by the reduced mass the stretch of a bond to one of its atoms is too low, by up to about half where that atom is much the lighter.", "search": "The learned potential PET-MAD relaxed 112 starts, which were made by docking it at random sites. It then tried 96 changes to the lowest. Another learned potential relaxed 144 more starts. DFT relaxed 6 of the proposed structures.", "known_errors": ["Against 9 binding energies of H, O and small molecules on Ru, Rh and Ir, derived from measurements, the mean absolute error was 0.33 eV (29% of the mean size) in rev-vdW-DF2, 0.49 (43%) in r²SCAN+rVV10, 0.33 (29%) in optB88-vdW and 0.29 (25%) in RPBE. In rev-vdW-DF2, all of them were too strong. RPBE's error is mostly that of NH₃ and two alkanes, which it binds too weakly or not at all. In rev-vdW-DF2, 7 differences between them of over 0.2 eV (0.61 on average) were 25% off, and 100% had the right sign. So rev-vdW-DF2 missed our pass mark (0.2 eV and 25%, with differences under 50% off and 85% right in sign). Trends between faces are barely tested. No measured case had a halogen, a precursor or a large ligand, or was on Mo or a compound.", "A random 75 early fragments were searched again, about three times as hard and from another seed. In rev-vdW-DF2 that found a state over 0.1 eV lower (3% of a mean formation energy) in 6 of them, by at most 0.8 eV. The larger ones among them had had about 50 to 65 starts on PET-MAD, where later ones have 112."], "first_starts_that_became_something_else_on_PET-MAD": {"SiIN(CH3)2* + I*": 36, "SiN(CH3)2* + 2 I*": 8}, "formation_energy_eV": {"reaction": "2 CH4(g) + NH3(g) + SiH4(g) + 2 HI(g) → SiI2N(CH3)2* + 5.5 H2(g)", "rev-vdW-DF2": -1.61, "r²SCAN+rVV10": -1.38, "optB88-vdW": -1.62, "RPBE": 0.82, "range": "2.44 eV, 180% of their mean size (0.24 eV without RPBE)", "signs": "differ, but only by RPBE's"}, "in_rev-vdW-DF2": {"bonded": "N to 1 Si; Si to 1 Si and 1 Zr; I to 1 Si and 1 Zr", "bonds_to_the_slab_Å": {"N5–Si(s)": [2.03], "Si10–Zr(s)": [2.64], "Si10–Si(s)": [2.75], "I12–Si(s)": [2.75], "I12–Zr(s)": [3.06]}, "own_bonds_Å": {"C1–N5": 1.48, "N5–C6": 1.49, "N5–Si10": 1.91, "Si10–I11": 2.54, "Si10–I12": 2.86}, "bader_charge_e": -0.71, "bader_charges_e": {"C1": 0.28, "N5": -1.48, "C6": 0.26, "Si10": 0.89, "I11": -0.45, "I12": -0.37}, "work_function_eV": {"clean": 4.95, "with_it": 4.13}, "d_band_centre_of_the_bonded_atoms_when_clean_eV": 1.31, "largest_move_of_a_slab_atom_Å": 0.36, "wavenumbers_cm-1": "26 32 57 60 84 90 105 135 168 184 210 263 288 299 341 362 448 515 856 994 1063 1088 1133 1193 1376 1402 1413 1419 1434 1438 2913 2921 2990 2995 3006 3018", "poses_and_their_eV_above_it_on_the_structures_mesh": [["N to 1 Si; Si to 1 Si and 1 Zr; I to 1 Si and 1 Zr", 0.0], ["Si to 1 Si and 1 Zr; I to 1 Si and 1 Zr", 0.03], ["Si to 1 Si; I to 1 Zr (×2)", 0.06], ["Si to 1 Si; I to 1 Zr", 0.07]], "structure_Å": "C1 0.00 0.00 2.30; H2 -0.18 0.36 3.32; H3 0.70 0.67 1.79; H4 0.45 -1.00 2.33; N5 -1.29 -0.07 1.57; C6 -2.10 -1.16 2.17; H7 -3.10 -1.20 1.70; H8 -2.21 -0.99 3.25; H9 -1.60 -2.13 1.99; Si10 -2.43 1.43 1.29; I11 -3.39 1.93 3.60; I12 -0.40 3.42 1.60; Si(s) -1.16 -0.29 -0.44; Zr(s) -3.47 1.28 -1.13; Zr(s) -1.43 4.35 -1.12; Si(s) 0.93 2.77 -0.71"}, "doubts": ["Some of these results are doubtful; see the notes after them."], "notes_on_the_results": {"doubts": ["In DFT 2 of its 6 starts didn't stay whole, and the lowest of those became SiIN(CH3)2* + I*, so this minimum may be a high and short-lived one, whose energy is no guide to how strongly the face binds it."]}, "run_times": ["a search for a fragment's poses with the learned potential PET-MAD (66 atoms): 372 s on 16 vCPUs (AMD EPYC).", "relaxations with a learned potential, and not DFT (66 atoms): 27 s on one shared H100.", "rev-vdW-DF2 relaxation of a slab, 7 runs (54 to 66 atoms): 18 to 214 s each on 16 vCPUs (AMD EPYC, Intel Xeon).", "rev-vdW-DF2 single point on a slab, with a search for lower electronic states, 4 runs (54 to 66 atoms): 10 to 330 s each on 16 vCPUs (AMD EPYC, Intel Xeon).", "r²SCAN+rVV10 single point on a slab, with a search for lower electronic states, 2 runs (54 to 66 atoms): 100 to 227 s each on 16 vCPUs (Intel Xeon).", "optB88-vdW single point on a slab, with a search for lower electronic states, 2 runs (54 to 66 atoms): 43 to 75 s each on 16 vCPUs (Intel Xeon).", "RPBE single point on a slab, with a search for lower electronic states, 2 runs (54 to 66 atoms): 28 to 42 s each on 16 vCPUs (Intel Xeon).", "rev-vdW-DF2 force constants of an adsorbate by finite differences in the DFT code, 2 runs (66 atoms): 297 to 636 s each on 16 vCPUs (AMD EPYC, Intel Xeon)."]}